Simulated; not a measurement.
{"formula": "WNiIr2", "space_group": "I4/mmm", "property": "relaxed structure and formation energy", "method": {"name": "r²SCAN", "program": "dft", "known_error": "On magnetic metals in our tests, it missed measured formation enthalpies by 0.08 eV per atom and volumes by 2% on average. Its competing phases and elements may have used any of our builds. Put on one zero, their energies agreed within 0.13 meV per atom in nine of ten, but about one magnetic run in fifty ended in another state."}, "notes": ["A learned potential took the relaxation's first steps, and DFT finished it. No distortion of lower symmetry was looked for, except any that an order of spins or orbitals brings, so the crystal may be unstable against one.", "The values with spin–orbit coupling rest on a further run, with no atom moved and the spins started along c. All the others leave it out.", "The hull is built from a list of measured and predicted phases of these elements, in the same method. Most of those were relaxed by a learned potential and then loosely by DFT, which in a few left the potential's cell as it was.", "In our tests the cohesive energies of 22 transition metals missed by 0.4 eV per atom on average, and a compound carries its elements' errors in proportion.", "The states at the Fermi level are averaged over about 0.1 eV.", "The formation energy is relative to bcc W, ferromagnetic fcc Ni and fcc Ir."], "caution": "Some of these results are doubtful; see the notes after them.", "structure": {"cell": {"a": 3.855, "c": 7.38}, "sites": [["W", "2a", 0, 0, 0], ["Ni", "2b", 0, 0, 0.5], ["Ir", "4d", 0, 0.5, 0.25]], "relaxed_in": "r²SCAN", "before_relaxation": {"source": "a calculated one from the Alexandria database", "space_group": "I4/mmm", "cell": {"a": 3.878, "c": 7.478}, "sites": [["W", "2a", 0, 0, 0], ["Ni", "2b", 0, 0, 0.5], ["Ir", "4d", 0, 0.5, 0.25]]}}, "values": {"formation_energy_eV_per_atom": -0.25, "energy_above_hull_meV_per_atom": 48, "cohesive_energy_eV_per_atom": 6.97, "band_gap_eV": 0.0, "states_at_fermi_level_per_eV_per_atom": 0.84, "unenhanced_sommerfeld_coefficient_mJ_per_K2_per_mol_of_atoms": 1.97, "density_g_per_cm3": 18.99, "volume_Å3_per_atom": 13.71, "magnetic_order": "ferromagnetic", "kind_of_order_is_decided_in_this_method": false, "net_moment_μB_per_formula_unit": 0.24, "formation_energy_with_spin_orbit_eV_per_atom": -0.251, "band_gap_with_spin_orbit_eV": 0.0, "dimensions_of_bonding": 3, "is_polar": false, "nearest_neighbours_Å": {"Ni–Ir": 2.67, "W–Ir": 2.67}, "neighbours": {"W": "8 Ir at 2.67 Å and 4 Ni at 2.73 Å [cuboctahedron]", "Ni": "8 Ir at 2.67 Å and 4 W at 2.73 Å [cuboctahedron]", "Ir": "4 W at 2.67 Å, 4 Ni at 2.67 Å and 4 Ir at 2.73 Å [cuboctahedron]"}, "shortest_distances_of_other_pairs_Å": {"W–W": 3.85, "Ni–Ni": 3.85}, "lowest_mixture_of_other_formulas": [{"formula": "WIr3", "space_group": "P6_3/mmc", "share_of_atoms": 0.5, "formation_energy_eV_per_atom": -0.367, "structure_is_from": "the Materials Project"}, {"formula": "WNi2Ir", "space_group": "Pmn2_1", "share_of_atoms": 0.5, "formation_energy_eV_per_atom": -0.214, "structure_is_from": "our own calculations"}], "energy_above_that_mixture_meV_per_atom": 41}, "notes_on_the_results": {"notes": ["The crystal lies 48 meV per atom above another structure of this formula, one from our own calculations in space group Pmmn. That structure has a formation energy of −0.298 eV per atom and 13.6 Å³ per atom, and is listed with 8 atoms in its primitive cell. On its own mesh of k-points, that structure's gap is zero in r²SCAN.", "The magnetic order is undecided, since the lowest states are too close to rank with confidence. DFT often gives a metal weak moments that the real one lacks, so this one's may not be real.", "Its states at the Fermi level have no value with spin–orbit coupling, since the ground state and the further runs with it and without it don't all have the same net moment, which may or may not be the coupling's doing.", "The moments vanish in a run with spin–orbit coupling, so the magnetic order that is given may exist only without it."]}, "run_times": {"relaxation_and_ground_state": ["The learned potential PET-OMat, first guess at the structure, which DFT may not use (4 atoms): 7 s on 4 vCPUs (AMD EPYC).", "r²SCAN single point, 7 runs: from 5 s (4 atoms, 147 k-points, spin-polarised) to 69 s (8 atoms, 300 k-points, spin-polarised, light settings) on 4 vCPUs (Intel Xeon), summing to 2.9 min.", "r²SCAN relaxation (4 atoms, 800 k-points, spin-polarised, 5 steps): 15 s on 4 vCPUs (Intel Xeon).", "r²SCAN relaxation, 3 runs (4 atoms, 3,888 k-points): from 9 s (spin-polarised, 4 steps) to 11 s (5 steps) on 16 vCPUs (AMD EPYC), summing to 31 s.", "r²SCAN single point with band energies (4 atoms, 3,888 k-points, bands at 301 k-points, spin-polarised): 16 s on 16 vCPUs (Intel Xeon).", "r²SCAN single point with density of states (4 atoms, 15×15×15 k-mesh, spin-polarised): 9 s on 16 vCPUs (AMD EPYC).", "r²SCAN+SOC single point with density of states, 2 runs (4 atoms, 15×15×15 k-mesh): 48 to 56 s each on 16 vCPUs (Intel Xeon).", "r²SCAN+SOC single point with density of states (4 atoms, 15×15×15 k-mesh): 6.5 min on 16 vCPUs (Intel Xeon).", "Together these used 2.6 vCPU-hours."]}}